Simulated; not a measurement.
{"formula": "Ca3GeO", "space_group": "Pm-3m", "property": "band gap", "method": {"name": "HSE06, without phonons or spin–orbit coupling, but for the values that name the coupling", "program": "dft"}, "notes": ["The change that spin–orbit coupling makes to the gap is from HSE06 made self-consistent with it.", "The remaining notes are on the crystal's structure and ground state.", "A measured crystal that otherwise matches it is reported with a distortion to a lower symmetry, which the calculated one lacks."], "structure": {"cell": {"a": 4.704}, "sites": [["Ca", "3c", 0, 0.5, 0.5], ["Ge", "1a", 0, 0, 0], ["O", "1b", 0.5, 0.5, 0.5]], "relaxed_in": "r²SCAN", "starting_structure": "a calculated one from the Materials Project"}, "values": {"band_gap_eV": 0.48, "gap_type": "direct", "valence_top_at": "Γ", "conduction_bottom_at": "Γ", "least_direct_gap_eV": 0.48, "band_gap_with_spin_orbit_eV": 0.43, "least_direct_gap_with_spin_orbit_eV": 0.43}, "measured": ["The measured optical gap is 0.8 eV, from a Tauc plot for a direct gap, at room temperature, by diffuse reflectance, on a pressed powder, for the crystal whose published structure has space group Imma (Ohashi et al., 2020).", "A measured optical gap includes the effect of vibrations, which usually narrow it, by as much as 1 eV in the widest gaps. The exciton's binding lowers it too, and only some calculations include that. It can lie above a calculated one where the gap is indirect or forbidden, or where it is read from a Tauc plot, which depends on the kind of transition that is assumed."], "ground_state": {"method": "r²SCAN", "program": "dft", "energy_above_hull_meV_per_atom": 0, "band_gap_eV": 0.24, "magnetic_order": "none"}, "notes_on_the_results": {"on_the_method": {"known_error": "In our tests on 27 semiconductors to which it gave under 1 eV, HSE06 missed the measured gap by 0.2 eV on average."}}, "run_times": {"this_property": ["HSE06 single point (5 atoms, 128 k-points): 9 s on 16 vCPUs (Intel Xeon).", "HSE06 single point with band energies (5 atoms, 128 k-points, bands at 2 k-points): 15 s on 16 vCPUs (AMD EPYC).", "r²SCAN+SOC single point with band energies (5 atoms, 108 k-points, with a search for the band edges): 11 s on 16 vCPUs (AMD EPYC).", "HSE06+SOC single point (5 atoms, 128 k-points): 26 s on 16 vCPUs (AMD EPYC).", "HSE06+SOC single point with band energies (5 atoms, 128 k-points, bands at 2 k-points): 58 s on 16 vCPUs (AMD EPYC).", "Together these used 32 vCPU-minutes."]}}